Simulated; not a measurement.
{"formula": "Sr2RhTiO6", "space_group": "Fm-3m", "property": "magnetic moments under pressure", "method": {"name": "r²SCAN, from cells of slightly less and more volume with the shape and atoms relaxed, at 0 K", "program": "dft", "known_error": "In our tests of r²SCAN on three strongly magnetic metals, the net moment's fall with pressure was within 12% of the measured one in two of them, but three times too small in YFe₂, and in 29 crystals whose d ln m/d ln V was 1 or more, another meta-GGA found no magnetic order in half, and typically differed by a factor of two in the rest."}, "notes": ["The remaining notes are on the crystal's structure and ground state.", "Without a U, r²SCAN can turn an insulating oxide or halide with moments into a metal.", "r²SCAN can give a metal moments that are too large, or that the real one lacks, and can choose the wrong order."], "caution": "The crystal's structure or ground state is in some doubt; see the notes after the results.", "values": {"log_moment_slope_with_log_volume": 0.18, "hydrostatic_bulk_modulus_GPa": 188}, "structure": {"cell": {"a": 7.82}, "sites": [["Sr", "8c", 0.25, 0.25, 0.25], ["Rh", "4a", 0, 0, 0], ["Ti", "4b", 0.5, 0.5, 0.5], ["O", "24e", 0.2521, 0, 0]], "relaxed_in": "r²SCAN", "starting_structure": "a calculated one from the Alexandria database"}, "ground_state": {"method": "r²SCAN", "program": "dft", "energy_above_hull_meV_per_atom": 0, "magnetic_order": "ferromagnetic"}, "notes_on_the_results": {"notes": ["With 2% less and more volume (steps of 0.02 in ln V), and the shape and atoms relaxed, in the same magnetic order, the pressure changes by +3.93 and −3.59 GPa, which is a bulk modulus of 188 GPa.", "The integral of the spin density's size, which is 0.12 μB per atom, changes by −0.36% when squeezed and by +0.37% when stretched, so d ln m/d ln V is 0.18. The net moment doesn't change.", "The remaining notes are on the crystal's structure and ground state.", "The Rh ions lie on a symmetry axis and, by a rough count from the net moment, may have their d level partly filled. Uniform strains that split it led to no clearly lower state, but no run started from a Jahn–Teller distortion that alternates from ion to ion. So r²SCAN could have missed a gap that needs such a distortion, or an order of the orbitals or charges.", "The ground state leaves out spin–orbit coupling, which is strong on Rh, and can change or remove the moments, and with them the order and any gap."]}, "run_times": {"this_property": ["r²SCAN relaxation in a fixed cell, 3 runs (10 atoms, 9×9×9 k-mesh, spin-polarised): from 7 s (3 steps) to 8 s (1 step) on 16 vCPUs, summing to 22 s."]}}